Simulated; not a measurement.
{"material": "amorphous B₀.₈Ti₀.₂O₁.₃₇N₀.₁₅ on Si", "family": "amorphous insulators on silicon, germanium and other cubic channels", "design": {"channel": "Si", "host": "B", "guest": "Ti", "share": 0.2, "nitrogen": 0.1}, "what": "one cell of amorphous B₀.₈Ti₀.₂O₁.₃₇N₀.₁₅", "formula": "Ti10B40N8O68", "method": "Quenched from the melt with the learned potential PET-MAD, which also gave the vibrations, and relaxed with its cell in r²SCAN (our DFT code). The gap with vibrations is from one snapshot, so its difference from the gap at rest is noisy. A gap is at Γ. It passes over one filled level for every 20 anions, and up to as many empty ones that are spread over fewer than ten atoms. The optical permittivity is from r²SCAN in VASP.", "check_against_measurements": {"summary": "This method failed its check, against internal photoemission from one group on 12 channels and photoemission from seven groups on silicon. Between channels, a change in the insulator's conduction edge over the channel's valence edge was 0.68 eV off (root mean square), where 0.5 was allowed and predicting no change gives 0.70. A change of insulator was 0.69 eV off for electrons, against 0.64, and 0.87 for holes, against 0.92. Without silica, both were about twice as far off as predicting no change. Against internal photoemission, the conduction edges of insulators other than silica lay 0.5 eV too low on silicon, on average, and 0.5 eV too high on germanium. Barriers for holes were 0.7 eV too high on average, and Al₂O₃'s and HfO₂'s on silicon 0.9 to 2.3 eV too high. Nine of the alloy channels weren't compared, SiGe among them. The channel's gap, which the barrier for electrons subtracts, is unchecked, as are the density, the permittivity and the bonds.", "properties": {}}, "caveats": ["By our own rule, a cell is partly crystallised if its cations' strongest Bragg peak is over half a perfect crystal's. Glassy ones have 0.15 to 0.4 of it, and some lie between.", "The hybrid's gaps of these glasses can miss those of real films by about 2 eV either way. Silica's is 9.9 eV against a measured 8.9 (Afanas'ev and Stesmans, 2000)."], "quench_ps": 13.8, "partly_crystallised": false, "density_g_cm3": 2.001, "optical_permittivity_zz": 2.567, "gap_ev": {"r2scan": 3.567, "hse06": 4.725, "dielectric_dependent_pbe0": 6.841, "dielectric_dependent_pbe0_with_vibrations": 6.653}, "cations": {"B": {"anions_around": 3.0, "median_bond_angstrom": 1.371}, "Ti": {"anions_around": 4.7, "median_bond_angstrom": 1.851}}, "largest_force_left_ev_angstrom": 0.039, "structure_from_learned_potential": {"lattice_angstrom": [[12.097, 0.0, 0.0], [0.0, 12.097, 0.0], [0.0, 0.0, 12.097]], "sites_fractional": [["B", 0.9563, 0.7986, 0.6129], ["B", 0.4756, 0.3155, 0.1962], ["O", 0.8444, 0.2251, 0.3175], ["O", 0.8056, 0.3167, 0.6151], ["B", 0.7444, 0.6976, 0.9518], ["B", 0.9545, 0.2093, 0.3557], ["O", 0.7102, 0.2787, 0.7849], ["B", 0.8137, 0.9456, 0.2065], ["Ti", 0.2863, 0.5752, 0.0756], ["O", 0.7418, 0.3846, 0.0955], ["O", 0.3396, 0.6515, 0.4459], ["N", 0.0278, 0.2929, 0.3954], ["B", 0.3446, 0.6233, 0.8441], ["O", 0.0491, 0.8632, 0.6147], ["B", 0.4782, 0.8494, 0.6337], ["O", 0.611, 0.3094, 0.6182], ["B", 0.6402, 0.8984, 0.7583], ["O", 0.9253, 0.9306, 0.1849], ["B", 0.1769, 0.7564, 0.2112], ["O", 0.9171, 0.4347, 0.3076], ["O", 0.3111, 0.7011, 0.7699], ["O", 0.6447, 0.7355, 0.3173], ["B", 0.655, 0.6612, 0.4046], ["O", 0.9645, 0.0666, 0.9703], ["N", 0.1978, 0.9946, 0.5837], ["O", 0.9053, 0.3019, 0.782], ["O", 0.7839, 0.6462, 0.0464], ["Ti", 0.9609, 0.4053, 0.8831], ["B", 0.7327, 0.7993, 0.2905], ["O", 0.2025, 0.6929, 0.1222], ["O", 0.8897, 0.2089, 0.0768], ["B", 0.2574, 0.0925, 0.9823], ["O", 0.3235, 0.3267, 0.9101], ["O", 0.7027, 0.3666, 0.4555], ["O", 0.7798, 0.0454, 0.2448], ["B", 0.7327, 0.4318, 0.9933], ["B", 0.1535, 0.9323, 0.8818], ["O", 0.1667, 0.066, 0.2136], ["O", 0.38, 0.895, 0.5986], ["B", 0.1016, 0.2662, 0.4875], ["O", 0.4506, 0.2811, 0.0908], ["N", 0.0882, 0.8352, 0.2112], ["B", 0.2863, 0.6534, 0.3472], ["B", 0.8758, 0.6641, 0.108], ["B", 0.8092, 0.2985, 0.7284], ["O", 0.4499, 0.5833, 0.8422], ["O", 0.7162, 0.8228, 0.724], ["B", 0.092, 0.5932, 0.7778], ["O", 0.1249, 0.3511, 0.8312], ["B", 0.8297, 0.7423, 0.4537], ["O", 0.011, 0.5425, 0.8363], ["B", 0.2131, 0.4692, 0.3427], ["O", 0.3063, 0.3358, 0.6598], ["O", 0.6278, 0.4615, 0.9566], ["N", 0.5722, 0.5765, 0.42], ["O", 0.4544, 0.5039, 0.6199], ["Ti", 0.6363, 0.4458, 0.3468], ["O", 0.8159, 0.7378, 0.8754], ["B", 0.3178, 0.9854, 0.5892], ["O", 0.2727, 0.5908, 0.9263], ["B", 0.812, 0.7824, 0.7708], ["O", 0.0967, 0.9216, 0.43], ["O", 0.8246, 0.8041, 0.3579], ["O", 0.9217, 0.7537, 0.515], ["B", 0.7572, 0.0103, 0.8848], ["B", 0.9562, 0.9874, 0.8901], ["O", 0.5057, 0.2947, 0.7717], ["B", 0.2131, 0.7548, 0.7977], ["B", 0.8538, 0.1129, 0.2956], ["O", 0.0917, 0.3263, 0.5814], ["O", 0.2078, 0.1776, 0.0513], ["O", 0.1893, 0.0087, 0.9573], ["O", 0.5816, 0.173, 0.9399], ["O", 0.152, 0.536, 0.6984], ["O", 0.3885, 0.3197, 0.2701], ["O", 0.1711, 0.1761, 0.4818], ["N", 0.7626, 0.0904, 0.9732], ["O", 0.3597, 0.1091, 0.9453], ["O", 0.9073, 0.592, 0.1896], ["O", 0.5394, 0.9071, 0.7081], ["O", 0.446, 0.3398, 0.4608], ["O", 0.7473, 0.52, 0.2801], ["Ti", 0.1699, 0.3868, 0.6941], ["B", 0.3708, 0.3476, 0.3778], ["O", 0.2261, 0.4378, 0.0848], ["Ti", 0.4443, 0.358, 0.6185], ["B", 0.872, 0.1227, 0.008], ["B", 0.7093, 0.3312, 0.5592], ["O", 0.2418, 0.7477, 0.3066], ["O", 0.6671, 0.2065, 0.1109], ["O", 0.6323, 0.6983, 0.9395], ["Ti", 0.443, 0.2379, 0.9459], ["Ti", 0.1906, 0.3372, 0.9812], ["O", 0.0601, 0.225, 0.1686], ["O", 0.8547, 0.9657, 0.8441], ["O", 0.4382, 0.5843, 0.0767], ["O", 0.0442, 0.9282, 0.8549], ["O", 0.5078, 0.7484, 0.5926], ["O", 0.7371, 0.8622, 0.1969], ["O", 0.745, 0.6705, 0.4763], ["O", 0.1139, 0.7034, 0.7958], ["O", 0.1015, 0.4782, 0.3425], ["B", 0.6105, 0.29, 0.7351], ["B", 0.1438, 0.1531, 0.1488], ["O", 0.3449, 0.0969, 0.5616], ["N", 0.0258, 0.3455, 0.0116], ["Ti", 0.0677, 0.978, 0.2957], ["N", 0.9622, 0.0885, 0.3404], ["B", 0.9861, 0.8315, 0.1584], ["O", 0.9367, 0.7575, 0.0907], ["B", 0.1116, 0.923, 0.5421], ["B", 0.9901, 0.2638, 0.0843], ["B", 0.6679, 0.1579, 0.0081], ["B", 0.8581, 0.5149, 0.2558], ["N", 0.5857, 0.352, 0.2259], ["O", 0.2727, 0.5532, 0.2895], ["O", 0.6604, 0.9753, 0.8395], ["O", 0.2263, 0.8603, 0.836], ["O", 0.9051, 0.7743, 0.7092], ["B", 0.0159, 0.4035, 0.35], ["O", 0.2653, 0.3882, 0.4001], ["Ti", 0.4644, 0.6217, 0.5242], ["O", 0.8226, 0.4481, 0.9296], ["B", 0.2299, 0.1017, 0.54], ["B", 0.6664, 0.314, 0.1437], ["Ti", 0.539, 0.5811, 0.9621]]}, "structure_after_r2scan": {"lattice_angstrom": [[12.224, 0.036, 0.254], [0.036, 12.32, 0.081], [0.254, 0.081, 11.639]], "sites_fractional": [["B", 0.9557, 0.7948, 0.6115], ["B", 0.4738, 0.3238, 0.1936], ["O", 0.8494, 0.2183, 0.3154], ["O", 0.8066, 0.3098, 0.6118], ["B", 0.743, 0.6974, 0.9738], ["B", 0.9555, 0.1988, 0.3568], ["O", 0.7109, 0.2963, 0.7955], ["B", 0.8171, 0.9468, 0.2005], ["Ti", 0.2807, 0.5712, 0.0803], ["O", 0.7426, 0.3819, 0.0884], ["O", 0.3439, 0.6486, 0.442], ["N", 0.0285, 0.2791, 0.397], ["B", 0.3537, 0.6294, 0.8459], ["O", 0.0491, 0.8556, 0.6141], ["B", 0.4795, 0.8458, 0.635], ["O", 0.6135, 0.3153, 0.6242], ["B", 0.639, 0.8875, 0.7633], ["O", 0.9279, 0.9279, 0.1792], ["B", 0.1756, 0.7561, 0.2111], ["O", 0.9164, 0.4245, 0.3202], ["O", 0.3201, 0.7079, 0.7714], ["O", 0.6526, 0.7279, 0.3075], ["B", 0.6636, 0.6555, 0.3988], ["O", 0.9577, 0.0701, 0.9562], ["N", 0.199, 0.9863, 0.5929], ["O", 0.9058, 0.311, 0.7813], ["O", 0.7837, 0.6444, 0.0687], ["Ti", 0.9605, 0.4155, 0.8789], ["B", 0.7311, 0.8037, 0.2861], ["O", 0.2007, 0.6926, 0.119], ["O", 0.8795, 0.2172, 0.0532], ["B", 0.2509, 0.0997, 0.9679], ["O", 0.3204, 0.327, 0.909], ["O", 0.7033, 0.3518, 0.4474], ["O", 0.7848, 0.0459, 0.2383], ["B", 0.7344, 0.4421, 0.9906], ["B", 0.1499, 0.9338, 0.8762], ["O", 0.16, 0.0675, 0.2046], ["O", 0.3838, 0.8934, 0.6025], ["B", 0.1025, 0.2551, 0.4891], ["O", 0.4505, 0.2858, 0.0873], ["N", 0.0878, 0.834, 0.2102], ["B", 0.2829, 0.6532, 0.3476], ["B", 0.8789, 0.6579, 0.1223], ["B", 0.8103, 0.3053, 0.7309], ["O", 0.4621, 0.603, 0.8487], ["O", 0.7139, 0.8104, 0.7316], ["B", 0.1039, 0.5945, 0.7661], ["O", 0.1284, 0.3584, 0.8246], ["B", 0.828, 0.7453, 0.4515], ["O", 0.0193, 0.5454, 0.8245], ["B", 0.2092, 0.4696, 0.3538], ["O", 0.317, 0.3296, 0.656], ["O", 0.6306, 0.4761, 0.9606], ["N", 0.5791, 0.5755, 0.4229], ["O", 0.4465, 0.5134, 0.6322], ["Ti", 0.6315, 0.4396, 0.3496], ["O", 0.8134, 0.7313, 0.8877], ["B", 0.3182, 0.9798, 0.5933], ["O", 0.2788, 0.583, 0.9229], ["B", 0.8097, 0.7744, 0.7788], ["O", 0.1081, 0.9262, 0.4288], ["O", 0.8131, 0.8185, 0.3627], ["O", 0.92, 0.7572, 0.5097], ["B", 0.7542, 0.0026, 0.8839], ["B", 0.952, 0.9824, 0.8865], ["O", 0.5085, 0.3115, 0.7868], ["B", 0.2187, 0.7562, 0.796], ["B", 0.8558, 0.1081, 0.2949], ["O", 0.0996, 0.3234, 0.5799], ["O", 0.197, 0.1827, 0.0389], ["O", 0.183, 0.0201, 0.9389], ["O", 0.5744, 0.1643, 0.9355], ["O", 0.1669, 0.5383, 0.6843], ["O", 0.3853, 0.3369, 0.2702], ["O", 0.1687, 0.165, 0.4873], ["N", 0.7574, 0.0892, 0.9654], ["O", 0.3556, 0.1139, 0.9364], ["O", 0.9134, 0.5845, 0.2028], ["O", 0.5399, 0.8968, 0.7133], ["O", 0.4607, 0.3667, 0.4553], ["O", 0.7487, 0.5071, 0.2827], ["Ti", 0.1805, 0.3904, 0.6836], ["B", 0.3761, 0.3672, 0.3819], ["O", 0.2185, 0.4373, 0.091], ["Ti", 0.451, 0.3716, 0.6229], ["B", 0.8646, 0.1263, 0.9934], ["B", 0.712, 0.3254, 0.557], ["O", 0.24, 0.7473, 0.3074], ["O", 0.6621, 0.2097, 0.1036], ["O", 0.6317, 0.7064, 0.9713], ["Ti", 0.4414, 0.2388, 0.9408], ["Ti", 0.1878, 0.3438, 0.9789], ["O", 0.0393, 0.2118, 0.157], ["O", 0.852, 0.9542, 0.8459], ["O", 0.4297, 0.5815, 0.0895], ["O", 0.0413, 0.9218, 0.8566], ["O", 0.5104, 0.7496, 0.5849], ["O", 0.7385, 0.8678, 0.1901], ["O", 0.7528, 0.664, 0.4689], ["O", 0.1239, 0.7024, 0.787], ["O", 0.0989, 0.4649, 0.3547], ["B", 0.6131, 0.3036, 0.7459], ["B", 0.1303, 0.1514, 0.1376], ["O", 0.3428, 0.0892, 0.5614], ["N", 0.0212, 0.3538, 0.0106], ["Ti", 0.067, 0.9759, 0.2926], ["N", 0.9583, 0.0791, 0.3452], ["B", 0.9871, 0.8278, 0.1593], ["O", 0.9382, 0.7498, 0.1003], ["B", 0.116, 0.9188, 0.545], ["B", 0.9786, 0.2647, 0.0725], ["B", 0.662, 0.1555, 0.0014], ["B", 0.8606, 0.5046, 0.2665], ["N", 0.5826, 0.3545, 0.2222], ["O", 0.2592, 0.5557, 0.2918], ["O", 0.6592, 0.9662, 0.8421], ["O", 0.2246, 0.8598, 0.8367], ["O", 0.9031, 0.7689, 0.7124], ["B", 0.0145, 0.391, 0.3582], ["O", 0.2718, 0.4015, 0.4179], ["Ti", 0.4657, 0.6243, 0.5235], ["O", 0.8244, 0.4671, 0.9246], ["B", 0.2293, 0.0922, 0.5445], ["B", 0.6643, 0.3145, 0.1374], ["Ti", 0.5396, 0.5905, 0.9766]]}, "run_times": ["r²SCAN and HSE06 on the channel's crystal in our DFT code (8 atoms): 26 s on 16 vCPUs (Intel Xeon).", "melt, quench and vibrations of the glass with PET-MAD, 6 runs (126 atoms): 2,942 to 3,735 s each on 4 vCPUs (AMD EPYC).", "r²SCAN relaxation of the glass in our DFT code, 6 runs (126 atoms): 288 to 784 s each on 16 vCPUs (AMD EPYC, Intel Xeon).", "levels of the glass in our DFT code, once with HSE06 and twice with dielectric-dependent PBE0, 6 runs (126 atoms): 261 to 479 s each on 16 vCPUs (AMD EPYC, Intel Xeon).", "melt and quench of the insulator on the channel with PET-MAD, 10 runs (242 atoms): 743 to 1,336 s each on 16 vCPUs (AMD EPYC, Intel Xeon).", "r²SCAN relaxation of the stack in our DFT code, 10 runs (242 atoms): 150 to 382 s each on 16 vCPUs (AMD EPYC, Intel Xeon)."]}